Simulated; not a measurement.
{"formula": "ZnIn", "space_group": "P6_3/mmc", "property": "optical response and colour of a metal", "method": {"name": "r²SCAN", "program": "dft", "known_error": "In our tests on 21 metals, its reflectance near 633 nm missed the measured one by 4 percentage points in the median, but by 19 to 28 in copper, TiN and AuAl₂, and in an earlier test by 38 in VN."}, "notes": ["The spectrum is that of independent particles, without local fields or spin–orbit coupling. The free electrons' damping isn't calculated, but taken as 0.1 eV. The transitions between bands are smeared by 0.1 eV, and their lifetimes, which would smooth peaks and dips, are left out.", "A reflectance is a flat surface's at normal incidence, and the colour is that of its mirror reflection in daylight. They and ε are means over polarisations. The film is free-standing and has that mean ε, and the sunlight is AM1.5G. The sphere is far smaller than the wavelength, and a value for a range is a mean over photon energy.", "The lowest plasmon is taken as the first energy at which ε₁ rises through zero with an ε₂ under 2, or under 5 if that zero is sharp. The strongest peak of energy loss can lie far higher. Over 8 eV ε₁ often grazes zero, so the plasmon can be many eV wide, and another zero could have counted. Its energy hasn't been tested against measurement."], "values": {"unscreened_plasma_energy_of_free_electrons_eV": 8.36, "least_unscreened_plasma_energy_over_polarisations_eV": 8.19, "polarisation_of_plasmon_and_onset": "none, as they are those of the mean ε", "lowest_plasmon_eV": 11.41, "interband_onset_eV": null, "reflectance_percent": {"450 nm": 86, "550 nm": 86, "633 nm": 86, "650 nm": 86}, "permittivity_at_633_nm": {"ε1": -39, "ε2": 22}, "interband_ε2": {"0.5 eV": 48, "0.75 eV": 62, "1 eV": 67, "1.25 eV": 61, "1.5 eV": 51, "2 eV": 20, "3 eV": 6.1, "5 eV": 1.9}, "plasmonic_quality_−ε1/ε2_at_633_nm": 1.8, "colour_CIELAB": {"L*": 94, "a*": 0, "b*": 1, "C*": 1}, "sunlight_absorbed_by_an_opaque_piece_percent": 16, "daylight_through_a_10_nm_film_percent": 14, "width_of_hyperbolic_range_eV": 0.0, "absorption_of_a_small_sphere_in_water_um2_per_um3": {"400 to 700 nm": 5.7, "700 to 1350 nm": 1.6}, "mean_interband_ε2_from_800_to_2500_nm": 60}, "structure": {"cell": {"a": 4.385, "c": 5.063}, "sites": [["Zn", "2a", 0, 0, 0], ["In", "2c", "1/3", "2/3", 0.25]], "relaxed_in": "r²SCAN", "starting_structure": "a calculated one from the Open Quantum Materials Database"}, "ground_state": {"method": "r²SCAN", "program": "dft", "energy_above_hull_meV_per_atom": 23, "magnetic_order": "none"}, "notes_on_the_results": {"notes": ["The free electrons' plasma energy is 8.36 eV (8.4 across c and 8.2 along c). With the transitions between bands, the lowest plasmon lies at 11.41 eV, where the mean ε₁ rises through zero and ε₂, with the free electrons' part, is 0.35.", "Up to 8 eV, the mean ε₂ of the transitions between bands has a local peak of 67 at 1.0 eV. It is already over 1 at 0.3 eV, the lowest energy that is looked at, so no onset is given. A clear window, in which it stays under 1 just above the plasmon, is looked for only where the plasmon lies under 5 eV.", "At 633 nm, depending on the polarisation, it reflects 88% across c and 82% along c, a contrast of 6 points.", "The absorption of a small sphere of it in water has no strong, clear peak between 0.5 and 5 eV, but rises to 147 μm² per μm³ by 5 eV. The sphere's plasmon needs ε₁ near −3.5 and a small ε₂."]}, "run_times": {"this_property": ["r²SCAN single point with independent-particle optics (4 atoms, 900 k-points, 25 empty bands): 7.3 min on 4 vCPUs (AMD EPYC)."]}}